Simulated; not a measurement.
{"formula": "Hf3Ni2Ge3", "space_group": "Cmcm", "property": "band gap", "method": {"name": "HSE06, without phonons or spin–orbit coupling", "program": "dft", "known_error": "In our tests HSE06 closed several narrow gaps, of up to 0.3 eV, and an optical one of 0.75 eV. A zero can also be false where the real crystal has a lower symmetry."}, "structure": {"cell": {"a": 3.899, "b": 9.896, "c": 13.168}, "sites": [["Hf", "4c", 0, 0.1366, 0.25], ["Hf", "8f", 0, 0.427, 0.1171], ["Ni", "8f", 0, 0.2811, 0.5953], ["Ge", "4c", 0, 0.8468, 0.25], ["Ge", "8f", 0, 0.1174, 0.041]], "relaxed_in": "r²SCAN", "starting_structure": "a calculated one from the Open Quantum Materials Database"}, "values": {"band_gap_eV": 0.0}, "ground_state": {"method": "r²SCAN", "program": "dft", "energy_above_hull_meV_per_atom": 36, "band_gap_eV": 0.0, "band_gap_with_spin_orbit_eV": 0.0, "magnetic_order": "none"}, "run_times": {"this_property": ["HSE06 single point with band energies (16 atoms, 54 k-points, bands at 14 k-points): 45 s on 16 vCPUs (AMD EPYC)."]}}